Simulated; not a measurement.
{"series": "Ions by the loss of HCO from aldehydes and ketones, in the gas", "what_changes": "the groups on the carbonyl", "about": "These values are gathered from the members' own records, and the series may have further members that aren't given here. A pair of members is compared in the methods that have both. The methods disagree on it if two put it in opposite orders, each by more than any stated margin, and it's otherwise too close to tell if one is within that margin. Signs are counted likewise. A percentage is null where the mean size is within the margin. Agreement between methods doesn't show that they're right.", "quantities": [{"quantity": "the threshold at 0 K of dissociative attachment, with the electron on what is lost, in eV", "methods_and_checks": ["A threshold is the least energy that an electron has to bring for the parts at rest, with no barrier or resonance calculated, and a negative one means that the step gives out energy. Single points in PySCF, in a triple-zeta basis with diffuse functions (quadruple zeta for CCSD(T)), on ωB97X-D3(BJ) structures, with a shared spin–orbit shift and, unless the value is vertical, zero-point energy. A member may never have been made. Each ion has the lowest form that any start reached. Other isomers weren't searched for, and may lie lower. Thresholds of attachment aren't checked against measurements."], "members": [{"member": "e⁻ + CF3CHO → CF3 + HCO⁻", "ωB97M-V": 3.2, "PBE0-D3(BJ)": 3.16, "r²SCAN-D4": 3.01, "B2GP-PLYP-D3(BJ)": 3.18, "CCSD(T)": 3.22}, {"member": "e⁻ + EtCHO → C2H5 + HCO⁻", "ωB97M-V": 3.19, "PBE0-D3(BJ)": 3.25, "r²SCAN-D4": 3.04, "B2GP-PLYP-D3(BJ)": 3.23, "CCSD(T)": 3.22}, {"member": "e⁻ + nPrCHO → nPr + HCO⁻", "ωB97M-V": 3.19, "PBE0-D3(BJ)": 3.25, "r²SCAN-D4": 3.05, "B2GP-PLYP-D3(BJ)": 3.23, "CCSD(T)": 3.22}, {"member": "e⁻ + tBuCHO → tBu + HCO⁻", "ωB97M-V": 3.04, "PBE0-D3(BJ)": 3.03, "r²SCAN-D4": 2.85, "B2GP-PLYP-D3(BJ)": 3.11, "CCSD(T)": 3.14}, {"member": "e⁻ + PhCHO → Ph + HCO⁻", "ωB97M-V": 3.87, "PBE0-D3(BJ)": 3.95, "r²SCAN-D4": 3.77, "B2GP-PLYP-D3(BJ)": 4.0, "CCSD(T)": 3.91}], "agreement": {"margin": 0.05, "all methods": {"on_each_member's_sign": {"agree": 5, "disagree": 0}, "on_each_pair's_order": {"agree": 7, "disagree": 0, "too_close_to_tell": 3}}, "PBE0-D3(BJ) against ωB97M-V": {"on_each_member's_sign": {"agree": 5, "disagree": 0}, "on_each_pair's_order": {"agree": 7, "disagree": 0, "too_close_to_tell": 3}, "mean_difference": 0.03, "mean_absolute_difference_as_percent_of_the_mean_size": 1.5, "mean_absolute_difference_in_changes_between_members_as_percent_of_their_mean_size": 18.6}, "r²SCAN-D4 against ωB97M-V": {"on_each_member's_sign": {"agree": 5, "disagree": 0}, "on_each_pair's_order": {"agree": 7, "disagree": 0, "too_close_to_tell": 3}, "mean_difference": -0.154, "mean_absolute_difference_as_percent_of_the_mean_size": 4.7, "mean_absolute_difference_in_changes_between_members_as_percent_of_their_mean_size": 13.8}, "B2GP-PLYP-D3(BJ) against ωB97M-V": {"on_each_member's_sign": {"agree": 5, "disagree": 0}, "on_each_pair's_order": {"agree": 7, "disagree": 0, "too_close_to_tell": 3}, "mean_difference": 0.052, "mean_absolute_difference_as_percent_of_the_mean_size": 1.8, "mean_absolute_difference_in_changes_between_members_as_percent_of_their_mean_size": 19.8}, "CCSD(T) against ωB97M-V": {"on_each_member's_sign": {"agree": 5, "disagree": 0}, "on_each_pair's_order": {"agree": 7, "disagree": 0, "too_close_to_tell": 3}, "mean_difference": 0.044, "mean_absolute_difference_as_percent_of_the_mean_size": 1.3, "mean_absolute_difference_in_changes_between_members_as_percent_of_their_mean_size": 10.2}}}, {"quantity": "the threshold at 0 K of dissociative ionisation, in eV", "methods_and_checks": ["A threshold is the least energy that an electron has to bring for the parts at rest, with no barrier or resonance calculated, and a negative one means that the step gives out energy. Single points in PySCF, in a triple-zeta basis with diffuse functions (quadruple zeta for CCSD(T)), on ωB97X-D3(BJ) structures, with a shared spin–orbit shift and, unless the value is vertical, zero-point energy. A member may never have been made. Each ion has the lowest form that any start reached. Other isomers weren't searched for, and may lie lower. The check that follows covers only the members that are marked as within it. On 16 measured thresholds of dissociative ionisation (of halomethanes, three hydrides and three carbonyls), ωB97M-V is off by a mean of 0.25 eV (2.1%), which passes the limit of 3% that was set beforehand, as do its trends."], "members": [{"member": "e⁻ + CF3CHO → CF3⁺ + HCO + 2 e⁻", "note": "It's within the check.", "ωB97M-V": 12.46, "PBE0-D3(BJ)": 12.46, "r²SCAN-D4": 12.36, "B2GP-PLYP-D3(BJ)": 12.46, "CCSD(T)": 12.57}, {"member": "e⁻ + EtCHO → C2H5⁺ + HCO + 2 e⁻", "note": "It's within the check.", "ωB97M-V": 11.54, "PBE0-D3(BJ)": 11.64, "r²SCAN-D4": 11.55, "B2GP-PLYP-D3(BJ)": 11.52, "CCSD(T)": 11.62}, {"member": "e⁻ + nPrCHO → nPr⁺ (rearranged) + HCO + 2 e⁻", "note": "nPr⁺ has 1 stretched or broken C–H bond (1.97 Å) and 1 new C–H contact at a bonding distance (1.12 Å). So this value isn't comparable with an intact ion's.", "ωB97M-V": 10.63, "PBE0-D3(BJ)": 10.68, "r²SCAN-D4": 10.52, "B2GP-PLYP-D3(BJ)": 10.62, "CCSD(T)": 10.81}, {"member": "e⁻ + tBuCHO → tBu⁺ + HCO + 2 e⁻", "note": "It's within the check.", "ωB97M-V": 10.01, "PBE0-D3(BJ)": 10.0, "r²SCAN-D4": 9.85, "B2GP-PLYP-D3(BJ)": 10.02, "CCSD(T)": 10.26}, {"member": "e⁻ + PhCHO → Ph⁺ + HCO + 2 e⁻", "note": "It's within the check.", "ωB97M-V": 12.3, "PBE0-D3(BJ)": 12.43, "r²SCAN-D4": 12.23, "B2GP-PLYP-D3(BJ)": 12.36, "CCSD(T)": 12.45}], "agreement": {"margin": 0.05, "all methods": {"on_each_member's_sign": {"agree": 5, "disagree": 0}, "on_each_pair's_order": {"agree": 9, "disagree": 0, "too_close_to_tell": 1}}, "PBE0-D3(BJ) against ωB97M-V": {"on_each_member's_sign": {"agree": 5, "disagree": 0}, "on_each_pair's_order": {"agree": 9, "disagree": 0, "too_close_to_tell": 1}, "mean_difference": 0.054, "mean_absolute_difference_as_percent_of_the_mean_size": 0.5, "mean_absolute_difference_in_changes_between_members_as_percent_of_their_mean_size": 5.8}, "r²SCAN-D4 against ωB97M-V": {"on_each_member's_sign": {"agree": 5, "disagree": 0}, "on_each_pair's_order": {"agree": 10, "disagree": 0}, "mean_difference": -0.086, "mean_absolute_difference_as_percent_of_the_mean_size": 0.8, "mean_absolute_difference_in_changes_between_members_as_percent_of_their_mean_size": 5.8}, "B2GP-PLYP-D3(BJ) against ωB97M-V": {"on_each_member's_sign": {"agree": 5, "disagree": 0}, "on_each_pair's_order": {"agree": 10, "disagree": 0}, "mean_difference": 0.008, "mean_absolute_difference_as_percent_of_the_mean_size": 0.2, "mean_absolute_difference_in_changes_between_members_as_percent_of_their_mean_size": 2.7}, "CCSD(T) against ωB97M-V": {"on_each_member's_sign": {"agree": 5, "disagree": 0}, "on_each_pair's_order": {"agree": 10, "disagree": 0}, "mean_difference": 0.154, "mean_absolute_difference_as_percent_of_the_mean_size": 1.4, "mean_absolute_difference_in_changes_between_members_as_percent_of_their_mean_size": 6.2}}}, {"quantity": "the threshold at 0 K of dissociative attachment, with the electron on what remains, in eV", "methods_and_checks": ["A threshold is the least energy that an electron has to bring for the parts at rest, with no barrier or resonance calculated, and a negative one means that the step gives out energy. Single points in PySCF, in a triple-zeta basis with diffuse functions (quadruple zeta for CCSD(T)), on ωB97X-D3(BJ) structures, with a shared spin–orbit shift and, unless the value is vertical, zero-point energy. A member may never have been made. Each ion has the lowest form that any start reached. Other isomers weren't searched for, and may lie lower. Thresholds of attachment aren't checked against measurements."], "members": [{"member": "e⁻ + CF3CHO → CF3⁻ + HCO", "ωB97M-V": 1.72, "PBE0-D3(BJ)": 1.88, "r²SCAN-D4": 1.73, "B2GP-PLYP-D3(BJ)": 1.73, "CCSD(T)": 1.77}, {"member": "e⁻ + EtCHO → C2H5⁻ + HCO", "ωB97M-V": 3.79, "PBE0-D3(BJ)": 3.86, "r²SCAN-D4": 3.7, "B2GP-PLYP-D3(BJ)": 3.77, "CCSD(T)": 3.75}, {"member": "e⁻ + nPrCHO → nPr⁻ + HCO", "ωB97M-V": 3.61, "PBE0-D3(BJ)": 3.66, "r²SCAN-D4": 3.48, "B2GP-PLYP-D3(BJ)": 3.56, "CCSD(T)": 3.55}, {"member": "e⁻ + tBuCHO → tBu⁻ + HCO", "ωB97M-V": 3.53, "PBE0-D3(BJ)": 3.5, "r²SCAN-D4": 3.3, "B2GP-PLYP-D3(BJ)": 3.45, "CCSD(T)": 3.47}, {"member": "e⁻ + PhCHO → Ph⁻ + HCO", "ωB97M-V": 3.1, "PBE0-D3(BJ)": 3.26, "r²SCAN-D4": 3.13, "B2GP-PLYP-D3(BJ)": 3.14, "CCSD(T)": 3.1}], "agreement": {"margin": 0.05, "all methods": {"on_each_member's_sign": {"agree": 5, "disagree": 0}, "on_each_pair's_order": {"agree": 10, "disagree": 0}}, "PBE0-D3(BJ) against ωB97M-V": {"on_each_member's_sign": {"agree": 5, "disagree": 0}, "on_each_pair's_order": {"agree": 10, "disagree": 0}, "mean_difference": 0.082, "mean_absolute_difference_as_percent_of_the_mean_size": 3.0, "mean_absolute_difference_in_changes_between_members_as_percent_of_their_mean_size": 10.5}, "r²SCAN-D4 against ωB97M-V": {"on_each_member's_sign": {"agree": 5, "disagree": 0}, "on_each_pair's_order": {"agree": 10, "disagree": 0}, "mean_difference": -0.082, "mean_absolute_difference_as_percent_of_the_mean_size": 3.1, "mean_absolute_difference_in_changes_between_members_as_percent_of_their_mean_size": 14.2}, "B2GP-PLYP-D3(BJ) against ωB97M-V": {"on_each_member's_sign": {"agree": 5, "disagree": 0}, "on_each_pair's_order": {"agree": 10, "disagree": 0}, "mean_difference": -0.02, "mean_absolute_difference_as_percent_of_the_mean_size": 1.3, "mean_absolute_difference_in_changes_between_members_as_percent_of_their_mean_size": 6.5}, "CCSD(T) against ωB97M-V": {"on_each_member's_sign": {"agree": 5, "disagree": 0}, "on_each_pair's_order": {"agree": 10, "disagree": 0}, "mean_difference": -0.022, "mean_absolute_difference_as_percent_of_the_mean_size": 1.3, "mean_absolute_difference_in_changes_between_members_as_percent_of_their_mean_size": 6.0}}}]}